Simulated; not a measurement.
{"formula": "TbRuB2", "space_group": "Pnma", "property": "surface energy and work function", "of": {"face": "(0 0 1)", "termination": "Ru, with Tb at 0.13 Å beneath it as cut"}, "method": {"name": "r²SCAN on a slab", "program": "our DFT code", "known_error": "In our r²SCAN tests, work functions were 0.2 eV too low on average and up to 0.7 (37 faces of 16 crystals), and five elements' mean surface energies within 21% of measurement; compounds' are untested."}, "notes": ["The surface stress is rough: in our test on one face of a metal, it went from 0.8 to 1.9 N/m with the mesh and the thickness.", "The slab is bare and stoichiometric. A learned potential (PET-OMat) chose its cut and starting positions, from which r²SCAN relaxed it. A reconstruction may have been missed, and no other thickness was tried.", "The remaining notes are on the crystal's structure and ground state.", "Tb is calculated as trivalent, with its 4f electrons held in the core, so their moment and levels are left out. Its PAW file is pslibrary's, regenerated with an added f projector that was set by agreement with VASP."], "structure": {"cell": {"a": 5.899, "b": 5.318, "c": 6.364}, "sites": [["Tb", "4c", 0.0092, 0.25, 0.1624], ["Ru", "4c", 0.1827, 0.25, 0.6822], ["B", "8d", 0.1295, 0.5847, 0.4598]], "relaxed_in": "r²SCAN", "starting_structure": "a calculated one from the Materials Project", "slab": {"atoms": 32, "thickness_A": 12.7, "surface_cell": {"a": 5.32, "b": 5.9, "gamma": 90.0}}}, "values": {"surface_energy_J_per_m2": 2.46, "work_function_eV": 3.02, "tensile_surface_stress_averaged_over_directions_N_per_m": 1.7, "outer_atoms_move_out_from_slab_middle_A": {"Ru": -0.24}}, "ground_state": {"method": "r²SCAN", "program": "our DFT code", "energy_above_hull_meV_per_atom": 3, "magnetic_order_without_4f_moments": "none"}, "notes_on_the_results": {"notes": ["The cut breaks 25.5 Tb–B (2.69 Å), 25.5 Tb–Ru (3.05 to 3.46 Å), 12.8 Ru–B (2.26 Å), 6.4 Ru–Ru (3.07 Å) and 6.4 Tb–Tb (3.15 Å) bonds per nm², for the two new faces together."]}, "run_times": {"this_property": ["The learned potential PET-OMat, first guess at the structure, which DFT may not use (16 atoms): 14 s on 4 vCPUs (AMD EPYC).", "The learned potential PET-OMat, screening and relaxations of candidate slabs, 3 runs (at most 112 atoms): from 63 s (1 face) to 2.4 min (14 faces) on 16 vCPUs, summing to 4.5 min.", "Our DFT code, r²SCAN relaxation in a fixed cell, 4 runs (cell with vacuum): from 44 s (32 atoms, 42 k-points, 6 steps) to 66 s (32 atoms, 42 k-points, 7 steps) on 16 vCPUs (Intel Xeon), summing to 3.6 min.", "Our DFT code, r²SCAN single point, 7 runs: from 23 s (16 atoms, 1,089 k-points) to 87 s (48 atoms, 77 k-points, cell with vacuum) on 16 vCPUs, summing to 5.5 min.", "Together these used 3.7 vCPU-hours.", "These runs were for 4 cuts of its faces together."]}}